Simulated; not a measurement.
{"formula": "YPdAl", "space_group": "Pnma", "property": "optical response and colour of a metal", "method": {"name": "r²SCAN", "program": "dft", "known_error": "In our tests on 21 metals, its reflectance near 633 nm missed the measured one by 4 percentage points in the median, but by 19 to 28 in copper, TiN and AuAl₂, and in an earlier test by 38 in VN."}, "notes": ["The spectrum is that of independent particles, without local fields or spin–orbit coupling. The free electrons' damping isn't calculated, but taken as 0.1 eV. The transitions between bands are smeared by 0.1 eV, and their lifetimes, which would smooth peaks and dips, are left out.", "A reflectance is a flat surface's at normal incidence, and the colour is that of its mirror reflection in daylight. They and ε are means over polarisations. The film is free-standing and has that mean ε, and the sunlight is AM1.5G. The sphere is far smaller than the wavelength, and a value for a range is a mean over photon energy.", "The lowest plasmon is taken as the first energy at which ε₁ rises through zero with an ε₂ under 2, or under 5 if that zero is sharp. The strongest peak of energy loss can lie far higher. Over 8 eV ε₁ often grazes zero, so the plasmon can be many eV wide, and another zero could have counted. Its energy hasn't been tested against measurement."], "values": {"unscreened_plasma_energy_of_free_electrons_eV": 3.5, "least_unscreened_plasma_energy_over_polarisations_eV": 2.81, "polarisation_of_plasmon_and_onset": "along b", "lowest_plasmon_eV": 14.01, "interband_onset_eV": null, "reflectance_percent": {"450 nm": 53, "550 nm": 56, "633 nm": 58, "650 nm": 58}, "permittivity_at_633_nm": {"ε1": -2.1, "ε2": 18}, "interband_ε2": {"0.5 eV": 49, "0.75 eV": 38, "1 eV": 38, "1.25 eV": 35, "1.5 eV": 25, "2 eV": 18, "3 eV": 8.1, "5 eV": 7.5}, "plasmonic_quality_−ε1/ε2_at_633_nm": 0.12, "colour_CIELAB": {"L*": 80, "a*": 0, "b*": 4, "C*": 4}, "sunlight_absorbed_by_an_opaque_piece_percent": 40, "daylight_through_a_10_nm_film_percent": 26, "width_of_hyperbolic_range_eV": 0.0, "absorption_of_a_small_sphere_in_water_um2_per_um3": {"400 to 700 nm": 21, "700 to 1350 nm": 4.9}, "mean_interband_ε2_from_800_to_2500_nm": 37}, "structure": {"cell": {"a": 6.933, "b": 4.45, "c": 7.707}, "sites": [["Y", "4c", 0.0312, 0.25, 0.1813], ["Pd", "4c", 0.2759, 0.25, 0.884], ["Al", "4c", 0.1457, 0.25, 0.5639]], "relaxed_in": "r²SCAN", "starting_structure": "a calculated one from the Materials Project"}, "ground_state": {"method": "r²SCAN", "program": "dft", "energy_above_hull_meV_per_atom": 0, "magnetic_order": "none"}, "notes_on_the_results": {"notes": ["The free electrons' plasma energy is 3.50 eV (3.6 along a, 4.0 along b and 2.8 along c). The plasmon is given for light polarised along b, where the crystal conducts best. That polarisation's ε₁ first rises through zero at 2.44 eV, but with an ε₂ of 10 that is too damped to count as a plasmon. The lowest zero that is sharp, or has little loss, is the plasmon at 14.01 eV.", "Up to 8 eV, the mean ε₂ of the transitions between bands has a local peak of 8.9 at 3.9 eV. For light polarised along b, the ε₂ of the transitions between bands is already over 1 at 0.3 eV, the lowest energy that is looked at, so no onset is given. A clear window, in which it stays under 1 just above the plasmon, is looked for only where the plasmon lies under 5 eV.", "At 633 nm, by axis, ε is −11 + 15i along a, −3.1 + 12i along b and 7.8 + 27i along c. Depending on the polarisation, it reflects 67% along a, 51% along b and 55% along c, a contrast of 16 points.", "The absorption of a small sphere of it in water has no strong, clear peak between 0.5 and 5 eV, but rises to 66 μm² per μm³ by 5 eV. The sphere's plasmon needs ε₁ near −3.5 and a small ε₂.", "From 3.05 eV to 4.91 eV, ε₁ is negative for one polarisation and positive for another, and that is the widest of several such stretches. But to count as hyperbolic it has to be larger in size than ε₂ in both, and no such range is 0.05 eV wide. Within that stretch it comes nearest at 3.44 eV, where ε is 0.96 + 8.6i along a, 2.2 + 6.4i along b and −2.3 + 7.0i along c."]}, "run_times": {"this_property": ["r²SCAN single point with independent-particle optics (12 atoms, 240 k-points, 109 empty bands): 36 min on 4 vCPUs (AMD EPYC)."]}}